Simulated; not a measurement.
{"formula": "LiErSe2", "space_group": "R-3m", "property": "Bader charges", "method": {"name": "r²SCAN, with Bader's analysis of the density", "program": "our DFT code", "known_error": "In our tests on ten compounds of lanthanides with 4f in the core, our DFT code's charge on the lanthanide was 0.03 to 0.08 e higher than VASP's, and no other element's differed by more."}, "notes": ["A Bader charge is not an oxidation state: in a salt it's usually smaller, and in an alloy it also counts how the atoms share the space.", "Our own script averages the atoms' charges, and gives any maximum of the density on a bond between two like atoms of a non-metal or metalloid to those atoms.", "The remaining notes are on the crystal's structure and ground state.", "Er is calculated as trivalent, with its 4f electrons held in the core, so their moment and levels are left out. Its PAW file is pslibrary's, regenerated with an added f projector that was set by agreement with VASP.", "The gap in r²SCAN is usually too narrow, but the 4f levels that are left out, above all Pr's and Tb's, can really lie inside a wide gap, and make the real one narrower still."], "caution": "The crystal's structure or ground state is in some doubt; see the notes after the results.", "values": {"mean_charges_e": {"Li": 0.91, "Er": 1.9, "Se": -1.4}, "mean_basin_volumes_Å3": {"Li": 4.1, "Er": 15.3, "Se": 35.6}}, "structure": {"cell": {"a": 4.019, "c": 19.422}, "sites": [["Li", "3a", 0, 0, 0], ["Er", "3b", 0, 0, 0.5], ["Se", "6c", 0, 0, 0.2498]], "relaxed_in": "r²SCAN", "starting_structure": "a calculated one from the Materials Project"}, "ground_state": {"method": "r²SCAN", "program": "our DFT code", "energy_above_hull_meV_per_atom": 0, "magnetic_order_without_4f_moments": "none"}, "notes_on_the_results": {"notes": ["The remaining notes are on the crystal's structure and ground state.", "Learned potentials relaxed some other structures of this formula and put them higher, and DFT didn't calculate them, so one may still be lower."]}, "run_times": {"this_property": ["Our DFT code, r²SCAN single point with Bader charges (4 atoms, 500 k-points): 7 s on 4 vCPUs (AMD EPYC)."]}}